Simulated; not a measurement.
{"formula": "LiSc2Mg5", "space_group": "I4/mmm", "property": "Bader charges", "method": {"name": "r²SCAN, with Bader's analysis of the density", "program": "our DFT code", "known_error": "In our tests on over 100 crystals, our DFT code's and VASP's mean charges of an element differed by 0.01 e in the median, and by about 0.3 e at most, in perchlorates, where our DFT code's match a calculation with all the electrons."}, "notes": ["Sites are numbered by element in the order of the structure's list, and are given only where an element's atoms differ by 0.05 e or more.", "A Bader charge is not an oxidation state: in a salt it's usually smaller, and in an alloy it also counts how the atoms share the space.", "Our own script averages the atoms' charges, and gives any maximum of the density on a bond between two like atoms of a non-metal or metalloid to those atoms.", "Electrons between the atoms, as in an electride, count as an atom's unless the density has a maximum there."], "caution": "The crystal's structure or ground state is in some doubt; see the notes after the results.", "structure": {"cell": {"a": 4.569, "c": 17.257}, "sites": [["Li", "2a", 0, 0, 0], ["Sc", "4e", 0, 0, 0.2521], ["Mg", "2b", 0, 0, 0.5], ["Mg", "8g", 0, 0.5, 0.1199]], "relaxed_in": "r²SCAN", "starting_structure": "a calculated one from the Alexandria database"}, "values": {"mean_charges_e": {"Li": 0.84, "Sc": 0.81, "Mg": -0.49}, "charges_of_unlike_sites_e": {"Mg1": -1.09, "Mg2": -0.35}, "mean_basin_volumes_Å3": {"Li": 4.1, "Sc": 18.9, "Mg": 27.6}}, "ground_state": {"method": "r²SCAN", "program": "our DFT code", "energy_above_hull_meV_per_atom": 19, "magnetic_order": "none", "kind_of_order_is_decided_in_this_method": false}, "notes_on_the_results": {"notes": ["The remaining notes are on the crystal's structure and ground state.", "The magnetic order is undecided, since the lowest states are too close to rank with confidence."]}, "run_times": {"this_property": ["Our DFT code, r²SCAN single point with Bader charges (8 atoms, 512 k-points): 7 s on 4 vCPUs (AMD EPYC)."]}}